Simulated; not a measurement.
{"formula": "Na2TlCrBr6", "space_group": "R3", "property": "band gap", "method": {"name": "HSE06, without phonons or spin–orbit coupling, but for the values that name the coupling", "program": "dft", "known_error": "In our tests on 44 magnetic insulators of 3d metals, HSE06 missed the measured gap, mostly an edge of absorption, by 0.7 eV on average, and was usually too wide."}, "notes": ["The least direct gap is taken within one spin.", "HSE06's band edges were sought on its k-mesh, at points where the ground state's bands lie at or near their edges, and where its own levels pointed to a narrower gap. So a place that symmetry doesn't fix is usually taken from those bands, and is only rough.", "That is with the moments along c, and is only an estimate, since a magnet's band edges may be other states in the two methods.", "Coordinates of k are in the reciprocal axes of the conventional cell.", "The remaining notes are on the crystal's structure and ground state.", "r²SCAN+U+rVV10 can choose the wrong magnetic order, or give one to a crystal that really has none."], "caution": "The crystal's structure or ground state is in some doubt; see the notes after the results.", "values": {"band_gap_eV": 2.42, "gap_type": "indirect", "valence_top_at": "near k = (0, 0, 1)", "conduction_bottom_at": "zone-boundary point k = (0.5, 0, 0.5)", "least_direct_gap_eV": 2.55, "least_direct_gap_at": "near k = (0.33, 0, 0.5)", "band_gap_with_spin_orbit_eV": 2.37, "sizes_of_the_largest_moments_within_atomic_spheres_μB": {"Cr": 2.95}}, "structure": {"cell": {"a": 7.2, "c": 19.744}, "sites": [["Na", "3a", 0, 0, 0], ["Na", "3a", 0, 0, 0.4779], ["Tl", "3a", 0, 0, 0.1853], ["Cr", "3a", 0, 0, 0.6685], ["Br", "9b", -0.0025, 0.2896, 0.7411], ["Br", "9b", 0.0325, 0.7368, 0.5912]], "relaxed_in": "r²SCAN+U+rVV10 (U = 1 eV on Cr)", "starting_structure": "a calculated one from the Alexandria database"}, "ground_state": {"method": "r²SCAN+U+rVV10", "program": "dft", "energy_above_hull_meV_per_atom": 63, "band_gap_eV": 1.69, "band_gap_with_spin_orbit_eV": 1.65, "magnetic_order": "ferromagnetic", "kind_of_order_is_decided_in_this_method": false}, "notes_on_the_results": {"notes": ["Both edges belong to the majority spin.", "The gap with spin–orbit coupling is HSE06's, less the 0.05 eV that the coupling takes from the gap in r²SCAN+U+rVV10 on this structure.", "The remaining notes are on the crystal's structure and ground state.", "The magnetic order is undecided, since the lowest states are too close to rank with confidence. The spins lie 7.2 Å or more apart and hardly couple, so they would be paramagnetic at all but the lowest temperatures.", "The gap depends on the order: in r²SCAN+U+rVV10 and on the same k-points, another state, with opposed spins and no net moment, has a gap that is 0.14 eV wider."]}, "run_times": {"this_property": ["HSE06 single point with band energies (10 atoms, 3×3×3 k-mesh, bands at 6 k-points, spin-polarised): 22 s on 16 vCPUs (AMD EPYC)."]}}